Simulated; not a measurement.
{"formula": "Ag2B2Se3S", "space_group": "C2", "property": "spin–orbit splittings at the band edges", "method": {"name": "r²SCAN with spin–orbit coupling", "program": "dft", "known_error": "In our tests on 11 semiconductors with no atom heavier than tellurium, r²SCAN's split-off energies were typically 5% under the measured ones (in Carrier and Wei, arXiv:cond-mat/0403409), while its gaps are usually too narrow, and its spin splittings have had only one test against measurement (Sakano et al., arXiv:1205.3005)."}, "notes": ["The bands, and so the gap, were made self-consistent with spin–orbit coupling, with no atom moved.", "Coordinates of k are in the reciprocal axes of the conventional cell.", "The remaining notes are on the crystal's structure and ground state.", "r²SCAN puts Cu's and Ag's filled d levels too high, so such a compound's gap is typically 0.6 to 1.1 eV too narrow, and can close."], "caution": "The crystal's structure or ground state is in some doubt; see the notes after the results.", "values": {"r²SCAN_gap_without_the_coupling_eV": 2.07, "r²SCAN_gap_with_the_coupling_eV": 2.04, "valence_top_at": "near k = (0, 0.04, 0)", "conduction_bottom_at": "Γ", "valence_spin_splitting_meV": 43, "valence_spin_splitting_coefficient_α_eV_Å": 0.48, "conduction_spin_splitting_meV": 0, "conduction_spin_splitting_coefficient_α_eV_Å": 0.07}, "structure": {"cell": {"a": 10.327, "b": 5.816, "c": 5.63, "beta": 120.14}, "sites": [["Ag", "4c", 0.1112, 0, 0.8799], ["B", "4c", 0.1215, 0.4686, 0.3835], ["Se", "2a", 0, 0.6316, 0], ["Se", "4c", 0.2601, 0.2323, 0.3364], ["S", "2b", 0, 0.3084, 0.5]], "relaxed_in": "r²SCAN", "starting_structure": "a guess, made by putting other elements into a known structure and scaling its cell"}, "ground_state": {"method": "r²SCAN", "program": "dft", "energy_above_hull_meV_per_atom": 64, "magnetic_order": "none"}, "notes_on_the_results": {"notes": ["Without the coupling, neither edge is a threefold level that lies clear of the other bands, so no split-off energy is given.", "Spins at the valence edge: the band's two branches lie 43 meV apart. The edge lies 0.045 Å⁻¹ from Γ, where time reversal makes them meet, and 8.8 meV higher than the band there. Near Γ they part by 2αk, with a linear coefficient α of 0.48 eV Å along [0 1 0], 0.40 roughly along [0 0 1], and next to nothing at right angles to both. The spins turn the opposite way to k as k goes round the point, in Dresselhaus's pattern. Their component along any one axis makes up at most 61% of their squared length, with each direction of k weighted by its splitting squared. By the same measure, Rashba's pattern makes up 2%.", "Spins at the conduction edge: the band's two branches lie within 1 meV of each other. Near Γ they part by 2αk, with a linear coefficient α of 0.07 eV Å roughly across [2 0 3] and next to nothing along it. The spins turn the opposite way to k as k goes round the point, in Dresselhaus's pattern. Their component along any one axis makes up at most 63% of their squared length, with each direction of k weighted by its splitting squared. By the same measure, Rashba's pattern makes up 0%.", "The remaining notes are on the crystal's structure and ground state.", "The crystal's relaxation moved far from the starting structure."]}, "run_times": {"this_property": ["r²SCAN+SOC single point with band energies (8 atoms, 4×4×4 k-mesh, with a search for the band edges over many further k-points): 14 s on 16 vCPUs (AMD EPYC)."]}}